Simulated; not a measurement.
{"formula": "YOF", "space_group": "R-3m", "property": "point defect", "of": {"defect": "C on O's site"}, "method": {"name": "r²SCAN supercell at one k-point, searched from several starting structures in PBEsol, relaxed in VASP, given its energies by single points in our DFT code, corrected for its size, and set against HSE06's band edges, with VASP's changes of energy in a larger supercell of 132 atoms", "program": "VASP 6.6.1 for the supercells' structures, with our DFT code for their energies, our DFT code for the band edges and the permittivity, and pydefect 0.10.1 for the correction", "known_error": "Twenty-four acceptors' levels were 0.26 eV from measured ones on average, and mostly too deep; formation energies were 0.5 eV off for Schottky and Frenkel pairs, nearly all in halides, and a like calculation of neutral oxygen vacancies was 0.8 eV off; those tests had no larger supercell, with which 21 acceptors' error fell from 0.22 to 0.16 eV. All those tests but the oxygen vacancies' had VASP's energies for the supercells, and not our DFT code's. The cells weren't relaxed again in our DFT code, which would usually change the energies only slightly. A capture's relaxation and emission peak are more sensitive to that."}, "notes": ["Charges from +4 to −2 were calculated, in a supercell of 66 atoms whose images lie 10.0 Å apart. There, at one mean-value k-point, away from Γ, VASP relaxed 33 defect structures with PBEsol, and then, with r²SCAN, the best at each charge that the defect held. A relaxation stops, often at its first step in the second functional, once it is predicted to gain under 4 meV more in the first or 8 meV in the second, and that gain is counted. One that runs out of steps may have up to 50 meV left. The size correction (after Kumagai and Oba) uses a static permittivity of 11.7 to 12.5 by axis.", "The remaining notes are on the crystal's structure and ground state.", "The gap in r²SCAN is typically 20 to 30% too narrow, by our tests."], "structure": {"cell": {"a": 3.797, "c": 18.905}, "sites": [["Y", "6c", 0, 0, 0.2415], ["O", "6c", 0, 0, 0.1213], ["F", "6c", 0, 0, 0.3696]], "relaxed_in": "r²SCAN", "starting_structure": "a measured one from the Crystallography Open Database"}, "values": {"host_band_gap_eV": 6.64, "stable_charges": [4, 2, 1, 0, -1, -2], "further_charges_may_be_stable": true, "transition_levels": [{"charges": "+4/+2", "above_valence_band_eV": 2.73, "below_conduction_band_eV": 3.92}, {"charges": "+2/+1", "above_valence_band_eV": 3.29, "below_conduction_band_eV": 3.35}, {"charges": "+1/0", "above_valence_band_eV": 3.49, "below_conduction_band_eV": 3.16}, {"charges": "0/-1", "above_valence_band_eV": 3.56, "below_conduction_band_eV": 3.08}, {"charges": "-1/-2", "above_valence_band_eV": 4.26, "below_conduction_band_eV": 2.38}], "formation_energy_with_fermi_level_at_valence_band_top_eV": {"+4": -8.28, "+3": -5.36, "+2": -2.83, "+1": 0.46, "0": 3.94, "-1": 7.5, "-2": 11.77}, "formation_energy_with_fermi_level_in_mid_gap_eV": 3.78, "growth_for_these_energies": {"favours_the_defect": "most", "chemical_potentials_from_elements_at_0_K_eV": {"C": -0.14, "O": -5.94}, "in_equilibrium_with": ["solid Y₄C₇ from the Materials Project", "solid Y₂CF₂ (structure by analogy)", "solid Y₃O₂F₅ (structure by analogy)"]}, "unpaired_electrons": {"+4": 0, "+2": 2, "+1": 1, "0": 2, "-1": 1, "-2": 0}, "capture_of_a_carrier": {"charge_before": 2, "captures": "electron", "zero_phonon_line_eV": 3.35, "relaxation_energy_eV": 1.35, "mean_phonon_energy_meV": 67, "huang_rhys_factor": null, "classical_barrier_to_nonradiative_capture_eV": 0.74, "emission_peak_if_radiative_eV": 2.0, "emission_width_at_300_K_eV": 0.77}}, "ground_state": {"method": "r²SCAN", "program": "our DFT code", "energy_above_hull_meV_per_atom": 0, "magnetic_order": "none"}, "notes_on_the_results": {"notes": ["Aligned by the mean electrostatic potential, HSE06's valence-band top lies 0.75 eV below r²SCAN's, and its conduction-band bottom 0.39 eV above r²SCAN's, whose gap is 5.50 eV with the supercell's settings. Unless it is said below, a deep level stays put while those edges move, so its depth changes by that edge's shift.", "The formation energies and levels are from single points in our DFT code with r²SCAN, at the same k-point, on the structures that VASP relaxed: the perfect cell's and the defect's at charges of +4, +3, +2, +1, 0, −1 and −2. The elements' energies are our DFT code's too, as the chemical potentials are. The structures, the spins, the orbitals that decide which states count, the changes in the larger supercell and the relaxation that follows a capture are VASP's. So are r²SCAN's own gap and band edges above, and the energy by which the perfect crystal traps a carrier, which therefore compares only roughly with the energies here.", "With r²SCAN, VASP also relaxed the states that are stable or nearly so in a larger supercell, of 132 atoms whose images lie 12.8 Å apart, and corrected them likewise. That changed their energies by −0.06 eV at +4, 0.00 eV at +3, −0.07 eV at +2, −0.02 eV at +1, 0.00 eV at 0, 0.00 eV at −1 and −0.02 eV at −2. The results include those changes, while the structures, the relaxation that follows a capture and any other state's energy are the first cell's. Counting from the valence-band top, the first cell alone gave (+4/+2) at 2.73 eV; (+2/+1) at 3.24 eV; (+1/0) at 3.47 eV; (0/−1) at 3.56 eV; (−1/−2) at 4.29 eV.", "The level (+4/+2) takes more than one electron at once (negative U), and there the charge +3 lies 0.20 eV higher.", "At a charge of −2, it has 4 Y at 2.21 Å and 3 F at 2.86 to 2.90 Å, where O had 4 Y at 2.26 Å and 3 F at 2.72 Å. At a charge of −1, with one unpaired electron and 82% of the atoms' spin on one C and one Y, it has 4 Y at 2.23 to 2.30 Å and 3 F at 2.79 to 2.85 Å, where O had 4 Y at 2.26 Å and 3 F at 2.72 Å. At a charge of 0, with two unpaired electrons and 57% of the atoms' spin on one C, it has 4 Y at 2.35 to 2.38 Å, 3 F at 2.72 to 2.83 Å and 2 O at 2.78 Å, where O had 4 Y at 2.26 Å, 3 F at 2.72 Å and 2 O at 2.78 Å. At a charge of +1, with one unpaired electron and 65% of the atoms' spin on one C and one O, it has 1 O at 1.44 Å, 3 Y at 2.32 to 2.41 Å and 2 F at 2.82 to 2.89 Å, where O had 4 Y at 2.26 Å and 3 F at 2.72 Å, and lies 0.4 Å off the site, and one O atom has moved 1.0 Å towards the defect's site. At a charge of +2, with two unpaired electrons and 51% of the atoms' spin on one C, it has 1 O at 1.35 Å, 1 Y at 2.44 Å and 3 F at 2.76 to 2.90 Å, where O had 4 Y at 2.26 Å and 3 F at 2.72 Å, and lies 0.3 Å off the site, and one O atom has moved 1.1 Å towards the defect's site.", "At a charge of +2 the defect can capture an electron from the conduction-band bottom, which frees 3.35 eV. The atoms then move, and give 1.35 eV to phonons, so the emission peaks at 2.00 eV. Of that relaxation, 0.48 eV is the correction for the cell's size, mostly for the ions' polarisation beyond it. The motion and its forces are only those within the cell. By the forces that set off that motion, the phonons' mean energy is 67 meV, and so the Huang–Rhys factor is 20. That makes the band 0.71 eV wide at half its height in the cold, and 0.77 eV at 300 K. The two states' parabolas cross 0.74 eV up, which is the classical barrier to capture without light. Any error in HSE06's gap passes into these energies. Stiff modes rule the phonons' mean energy, and far softer ones may rule the atoms' motion, so that Huang–Rhys factor can't be trusted. The electron is taken from its band's edge, though by this method it first traps itself in this crystal, by perhaps 0.66 eV, which would lower the zero-phonon line by as much. In our tests in GaN, this method's emission peaks were 0.15 to 0.9 eV too low.", "F₂ and O₂ are taken as no richer than at 1000 K and 1 bar, and all else is at 0 K. With the Fermi level less than 2.07 eV above the valence-band top, or less than 0.76 eV below the conduction-band bottom, its energy is below zero, so it would form until it had pushed the Fermi level back.", "The size correction reaches 2.5 eV in the first supercell, so the energy at a charge of +4 is less sure. The charges +1 and 0 are stable by 0.10 eV at most, which is within this method's error, so they may not all be stable. Its structure at a charge of +4 isn't described here, and may differ by bonds that are broken or made. No charge more positive than +4 was calculated, though it may reach one, so a level may be missing, and the formation energy too high. Each charge's spin was chosen in PBEsol, at a k-point that splits degenerate levels, so a higher one may be the true one. Only the nearest neighbours are listed, so longer bonds may be left out. HSE06 often makes so wide a gap too narrow, by a few tenths of an eV or, in the widest, by over 2 eV, so levels may lie further from one edge or both than is given, and one just inside the true gap may be missed. The edges' error also passes into the formation energies of charged states, and of those with a shallow or localised carrier."]}, "run_times": {"this_property": ["Our DFT code, r²SCAN single point, 9 runs: from 3 s (6 atoms, 108 k-points) to 49 s (66 atoms, 1 k-point, spin-polarised) on 4 vCPUs, summing to 4.0 min.", "Our DFT code, HSE06 single point with band energies (6 atoms, 64 k-points, bands at 4 k-points): 24 s on 16 vCPUs (Intel Xeon).", "Our DFT code, r²SCAN single point with band energies (6 atoms, 256 k-points, bands at 4 k-points): 3 s on 4 vCPUs (AMD EPYC).", "Our DFT code, r²SCAN DFPT Γ-point phonons, permittivity and Born charges with their ground state (6 atoms, 108 k-points, 108-point k-mesh for the density and further k-points of its own for the field's response): 9 s on 4 vCPUs (AMD EPYC).", "pydefect, finite-size charge corrections, 40 runs: 1 to 3 s each on 4 vCPUs (AMD EPYC), summing to 86 s.", "Its runs, timed or not, include those on the perfect crystal, and any on an element, but not those behind its hull of competing phases."]}}